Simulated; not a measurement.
{"formula": "HfTi2AlN", "space_group": "Cmcm", "property": "plasma frequency and Fermi velocity", "method": {"name": "r²SCAN", "program": "The DFT code and BoltzTraP2 26.3.1", "known_error": "In our tests on 28 metals, its plasma frequencies missed the measured ones by 13% in the median and were mostly too high, most of all in the magnets Fe and FeSn, at 1.7 and 2.6 times the measured."}, "notes": ["BoltzTraP2 interpolated the bands from 258 irreducible k-points. The sums over the Fermi surface are at 300 K, without spin–orbit coupling. The plasma frequency is Drude's, unscreened. All electrons are taken to have one mean free path λ, which isn't calculated. Correlations that make electrons heavier are left out."], "structure": {"cell": {"a": 3.123, "b": 10.782, "c": 8.762}, "sites": [["Hf", "4c", 0, 0.0387, 0.25], ["Ti", "8f", 0, 0.3739, 0.0318], ["Al", "4c", 0, 0.7561, 0.25], ["N", "4a", 0, 0, 0]], "relaxed_in": "r²SCAN", "starting_structure": "a calculated one, made by putting other elements into a structure from the Materials Project or the Crystallography Open Database and relaxing it with the learned potential PET-OMat"}, "values": {"plasma_frequency_eV": 3.77, "rms_fermi_velocity_1e5_m_per_s": 4.25, "resistivity_times_mean_free_path_1e-16_ohm_m2": 15.3, "lowest_plasma_frequency_eV": 1.98, "highest_plasma_frequency_eV": 5.55, "resistivity_times_mean_free_path_along_best_axis_1e-16_ohm_m2": 7.45, "resistivity_times_mean_free_path_along_worst_axis_1e-16_ohm_m2": 50.3}, "ground_state": {"method": "r²SCAN", "program": "dft", "energy_above_hull_meV_per_atom": 0, "magnetic_order": "none"}, "notes_on_the_results": {"notes": ["The plasma frequency is 5.55 eV along a, 2.83 along c and 1.98 along b, with a root mean square of 3.77. On their own k-mesh, these sums have 0.45 states per eV and atom at the Fermi level.", "The resistivity times λ is 7.45 × 10⁻¹⁶ Ω m² along a, 23.6 along c and 50.3 along b, with a harmonic mean of 15.3."]}, "run_times": {"this_property": ["r²SCAN single point with band energies, 3 runs (10 atoms, 324 k-points): from 8 s (bands at 114 k-points) to 12 s (bands at 320 k-points) on 16 vCPUs (AMD EPYC), summing to 32 s.", "BoltzTraP2, band interpolation and Boltzmann transport, 2 runs (10 atoms): 3 s (7 bands, 114 irreducible k-points) and 4 s (8 bands, 258 irreducible k-points) on 4 vCPUs (Intel Xeon).", "Together these used 9.0 vCPU-minutes."]}}